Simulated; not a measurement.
{"formula": "RhPt14Sb", "space_group": "Cmmm", "property": "Mössbauer parameters", "of": {"nucleus": "121Sb"}, "method": {"name": "r²SCAN", "program": "dft", "known_error": "In our tests its isomer shifts missed 16 measured ones by 0.5 mm/s on average, and its quadrupole couplings missed 83 measured ones of various elements, three of them Sb's, by 10% in the median."}, "notes": ["The parameters are for atoms at rest. Velocities are for the γ ray of 37.13 keV. The coupling is eQVzz, for the ground level's tabulated quadrupole moment Q of −543 mb (Stone, IAEA, INDC(NDS)-0833, 2021).", "The isomer shift is against InSb, from the density at the nucleus by a straight line that is fitted to the measured shifts of 16 sites. In our tests that line put InSb itself at +0.47 mm/s, and not at zero. How well it ranks similar crystals hasn't been tested.", "Spin–orbit coupling is left out, which can move the gradients at and beside Pt and Sb. In our tests it moved some heavy elements' by next to nothing, and Bi's in Bi₂Se₃ by over half."], "caution": "The crystal's structure or ground state is in some doubt; see the notes after the results.", "values": {"sites": {"Sb": {"isomer_shift_mm_per_s": 1.43, "quadrupole_coupling_mm_per_s": 4.13, "Vzz_1e21_V_per_m2": -9.42, "asymmetry": 0.71, "Vzz_axis": "along a (towards a neighbouring Rh)"}}}, "structure": {"cell": {"a": 5.434, "b": 9.614, "c": 9.613}, "sites": [["Rh", "2a", 0, 0, 0], ["Pt", "2c", 0.5, 0, 0.5], ["Pt", "2d", 0, 0, 0.5], ["Pt", "4e", 0.25, 0.25, 0], ["Pt", "4f", 0.25, 0.25, 0.5], ["Pt", "8n", 0, 0.2478, 0.2514], ["Pt", "8o", 0.2492, 0, 0.2496], ["Sb", "2b", 0.5, 0, 0]], "relaxed_in": "r²SCAN", "starting_structure": "a calculated one from the Alexandria database"}, "ground_state": {"method": "r²SCAN", "program": "dft", "energy_above_hull_meV_per_atom": 26, "magnetic_order": "none"}, "notes_on_the_results": {"notes": ["By Löwdin's projections, Sb's valence shell holds 1.59 s and 3.17 p electrons, of which the p orbital along the axis of Vzz holds 1.07 electrons, and the two across it 1.05 each on average. These counts move charge from anions to cations, so they compare only between sites with like neighbours, and to about 0.03 electron. In our tests an imbalance of under 0.2 electron followed the gradient poorly. In a few test crystals an s electron was worth about −19 mm/s of shift, and a p electron +1.", "The remaining notes are on the crystal's structure and ground state.", "The crystal's relaxation moved far from the starting structure.", "The crystal's relaxation began in space group Amm2 with 16 atoms in the primitive cell, and ended within 0.03 Å of the higher symmetry of space group Cmmm."]}, "run_times": {"this_property": ["r²SCAN single point with electric field gradients, 2 runs (16 atoms): 44 s (405 k-points) and 76 s (768 k-points) on 16 vCPUs (Intel Xeon).", "r²SCAN single point (16 atoms, 864 k-points): 1.7 min on 16 vCPUs (Intel Xeon).", "Together these used 59 vCPU-minutes."]}}